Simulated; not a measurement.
{"formula": "Ra3HfSn2O9", "space_group": "P-3m1", "property": "spin–orbit splittings at the band edges", "method": {"name": "r²SCAN with spin–orbit coupling", "program": "dft", "known_error": "In our tests on 11 semiconductors with no atom heavier than tellurium, r²SCAN's split-off energies were typically 5% under the measured ones (in Carrier and Wei, arXiv:cond-mat/0403409), while its gaps are usually too narrow, and its spin splittings have had only one test against measurement (Sakano et al., arXiv:1205.3005)."}, "notes": ["The bands, and so the gap, were made self-consistent with spin–orbit coupling, with no atom moved.", "The crystal has an inversion, which with time reversal keeps every level twofold, so no band's spins are split.", "The remaining notes are on the crystal's structure and ground state.", "Nearly all the compounds of Ra from which the hull is built are copies of like elements' compounds, so a missing competing phase is likelier than usual.", "The gap in r²SCAN is typically 20 to 30% too narrow, by our tests."], "structure": {"cell": {"a": 5.928, "c": 7.261}, "sites": [["Ra", "1a", 0, 0, 0], ["Ra", "2d", "1/3", "2/3", 0.3304], ["Hf", "1b", 0, 0, 0.5], ["Sn", "2d", "1/3", "2/3", 0.8325], ["O", "3e", 0.5, 0, 0], ["O", "6i", 0.1669, 0.8331, 0.6669]], "relaxed_in": "r²SCAN", "starting_structure": "a guess, made by putting other elements into another crystal's structure, with its cell estimated from like compounds, by learned potentials and a fit to DFT's volumes"}, "values": {"r²SCAN_gap_without_the_coupling_eV": 2.93, "r²SCAN_gap_with_the_coupling_eV": 2.93, "valence_top_at": "A", "conduction_bottom_at": "Γ", "valence_spin_splitting_meV": 0, "valence_spin_splitting_coefficient_α_eV_Å": 0, "conduction_spin_splitting_meV": 0, "conduction_spin_splitting_coefficient_α_eV_Å": 0}, "ground_state": {"method": "r²SCAN", "program": "dft", "energy_above_hull_meV_per_atom": 0, "magnetic_order": "none"}, "notes_on_the_results": {"notes": ["Without the coupling, neither edge is a threefold level that lies clear of the other bands, so no split-off energy is given."]}, "run_times": {"this_property": ["r²SCAN+SOC single point with band energies (15 atoms, 4×4×4 k-mesh, with a search for the band edges over many further k-points): 6.6 min on 16 vCPUs (Intel Xeon)."]}}